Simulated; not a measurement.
{"formula": "LiAsTe2", "space_group": "Cc", "property": "relaxed structure and formation energy", "method": {"name": "r²SCAN+rVV10", "program": "dft"}, "notes": ["A learned potential took the relaxation's first steps, and DFT finished it. No distortion of lower symmetry was looked for, except any that an order of spins or orbitals brings, so the crystal may be unstable against one.", "The values with spin–orbit coupling rest on a further run, with no atom moved. All the others leave it out.", "The hull is built from a list of measured and predicted phases of these elements, in the same method. Most of those were relaxed by a learned potential and then loosely by DFT, which in a few left the potential's cell as it was.", "A label such as Te1 counts that element's sites, in the structure's order.", "The formation energy is relative to bcc Li, grey As and trigonal Te.", "Our list of phases has no other structure of this formula, so none was compared.", "With spin–orbit coupling a gap in r²SCAN+rVV10 is usually too narrow, so it needn't be nearer the real one than the gap without."], "caution": "Some of these results are doubtful; see the notes after them.", "values": {"formation_energy_eV_per_atom": -0.421, "energy_above_hull_meV_per_atom": 25, "cohesive_energy_eV_per_atom": 2.84, "band_gap_eV": 0.33, "gap_is_direct": false, "least_direct_gap_eV": 0.56, "density_g_per_cm3": 5.23, "volume_Å3_per_atom": 26.78, "magnetic_order": "none", "formation_energy_with_spin_orbit_eV_per_atom": -0.418, "band_gap_with_spin_orbit_eV": 0.19, "least_direct_gap_with_spin_orbit_eV": 0.47, "dimensions_of_bonding": 3, "is_polar": true, "nearest_neighbours_Å": {"As–Te": 2.56, "Li–Te": 2.91}, "neighbours": {"Li": "6 Te at 2.91 to 3.18 Å [LiTe₆ octahedron, angles 85 to 96°]", "As": "3 Te (1 at 2.56, 1 at 2.69 and 1 at 2.72 Å)", "Te1": "1 As at 2.56 Å and 4 Li at 2.91 to 3.02 Å", "Te2": "2 As at 2.69 and 2.72 Å and 2 Li at 2.95 and 3.18 Å"}, "lowest_mixture_of_other_formulas": [{"formula": "As2Te3", "space_group": "C2/m", "share_of_atoms": 0.625, "formation_energy_eV_per_atom": -0.007, "structure_is_from": "the Materials Project"}, {"formula": "Li2Te", "space_group": "Fm-3m", "share_of_atoms": 0.375, "formation_energy_eV_per_atom": -1.178, "structure_is_from": "the Materials Project"}], "energy_above_that_mixture_meV_per_atom": 25}, "structure": {"cell": {"a": 13.283, "b": 5.883, "c": 5.953, "beta": 112.92}, "sites": [["Li", "4a", 0, 0.232, 0], ["As", "4a", 0.2161, 0.2839, 0.6624], ["Te", "4a", 0.0074, 0.2632, 0.5132], ["Te", "4a", 0.2591, 0.2659, 0.2575]], "relaxed_in": "r²SCAN+rVV10", "before_relaxation": {"source": "a guess, made by putting other elements into another crystal's structure, and relaxing or resizing it with learned potentials", "space_group": "Cc", "cell": {"a": 13.413, "b": 5.955, "c": 5.975, "beta": 112.19}, "sites": [["Li", "4a", 0, 0.2305, 0], ["As", "4a", 0.2173, 0.2836, 0.6761], ["Te", "4a", 0.011, 0.2632, 0.5207], ["Te", "4a", 0.2616, 0.2732, 0.2756]]}}, "notes_on_the_results": {"notes": ["With a gap as narrow as this crystal's, r²SCAN+rVV10 can put the wrong valley lowest, as it does in Ge.", "The relaxed crystal is itself among the listed phases, one built by analogy with a form of LiAsSe₂.", "No moments survive from a start with parallel spins.", "The band gap is indirect, from a point near k = (0.15, 0.27, −0.26) to a point near k = (0.05, 0.56, 0). The least direct gap lies at a point near k = (0.24, 0.54, −0.04). Here k is in the reciprocal axes of the conventional cell.", "In r²SCAN+rVV10, a gap as narrow as this crystal's is often half the real one, or less."], "on_the_method": {"known_error": "On compounds with a large volume per atom in our tests, it missed measured formation enthalpies by 0.06 eV per atom and volumes by 1.7% on average. Its competing phases and elements may have used any of our builds. Put on one zero, their energies agreed within 0.13 meV per atom in nine of ten, but about one magnetic run in fifty ended in another state."}}, "run_times": {"relaxation_and_ground_state": ["The learned potential PET-MAD, first guess at the structure, which DFT may not use (8 atoms): 14 s on 4 vCPUs (Intel Xeon).", "r²SCAN+rVV10 single point, 3 runs (8 atoms): from 16 s (60 k-points) to 28 s (48 k-points, spin-polarised) on 4 vCPUs (Intel Xeon), summing to 61 s.", "r²SCAN+rVV10 relaxation (8 atoms, 100 k-points, 8 steps): 7 s on 16 vCPUs (AMD EPYC).", "r²SCAN+rVV10 single point with band energies, 3 runs (8 atoms, 120 k-points): from 8 s (bands at 91 k-points) to 17 s (bands at 196 k-points) on 16 vCPUs (Intel Xeon), summing to 36 s.", "r²SCAN+rVV10+SOC single point with band energies, 2 runs (8 atoms, 60 k-points): 10 s (bands at 14 k-points) and 11 s (with a search for the band edges over many further k-points) on 16 vCPUs.", "Together these used 22 vCPU-minutes."]}}